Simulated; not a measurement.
{"formula": "C16H12Cl2O2S", "space_group": "P-1", "property": "orbital make-up of the electronic states", "method": {"name": "r²SCAN+rVV10, with Löwdin's projections of the states", "program": "our DFT code", "known_error": "In our tests on 61 crystals, our DFT code and VASP agreed within 0.05 eV on a centre and 1 point on a share nine times in ten, but another choice of orbitals often changes a share by 10 to 60% of itself, and typically moves a centre by 0.1 eV, or by 0.3 for an early metal's d and 0.7 for a metal's p."}, "notes": ["Our DFT code projects the states on free atoms' orbitals, made orthogonal by Löwdin's method, and our own script averages over energy, so counts and shares are approximate.", "A shell's centre is the mean energy of the middle 80% of its filled states, over all its element's atoms, and its marks are the means around their 10% and 90% points. Its count includes its share of the bonds, so a formally empty shell has one too.", "What a shell has below the lowest energy that is counted, as in the 2s bands of N, O and F, is left out, so its count can be short.", "Energies are from the valence-band top, and states are counted down to −12 eV. A shell may have gaps between its marks, so its centre is a mean and needn't be a level. Weight in a distant band can pull a mark far out, and the centre too.", "The shares of the highest filled and the lowest empty state are means over any states that are degenerate with them. Those within 0.3 eV can differ, since a flatter band nearby can outweigh that state.", "The rest of the states lies in shells that aren't named, such as most elements' outer s, or in no orbital, as between the atoms.", "The remaining notes are on the crystal's structure and ground state.", "In a crystal of molecules, the gap in r²SCAN+rVV10 was typically 35 to 45% narrower than by G₀W₀ in our tests."], "values": {"filled_shells": {"C 2p": {"electrons_per_atom": 2.8, "centre_eV": -5.1, "lower_mark_eV": -9.5, "upper_mark_eV": -1.1}, "H 1s": {"electrons_per_atom": 0.7, "centre_eV": -5.77, "lower_mark_eV": -9.9, "upper_mark_eV": -3.5}, "O 2p": {"electrons_per_atom": 4.5, "centre_eV": -4.22, "lower_mark_eV": -8.4, "upper_mark_eV": -0.9}, "S 3p": {"electrons_per_atom": 2.8, "centre_eV": -5.31, "lower_mark_eV": -9.1, "upper_mark_eV": -1.1}, "Cl 3p": {"electrons_per_atom": 5.1, "centre_eV": -3.37, "lower_mark_eV": -6.7, "upper_mark_eV": -1.6}}, "shares_within_0.3_eV_of_the_valence_band_top_percent": {"C 2p": 81, "Cl 3p": 7, "O 2p": 6, "S 3p": 3, "H 1s": 1, "the rest": 3}, "shares_within_0.3_eV_of_the_conduction_band_bottom_percent": {"C 2p": 85, "O 2p": 5, "Cl 3p": 2, "S 3p": 1, "H 1s": 1, "the rest": 5}, "shares_of_the_highest_filled_state_percent": {"C 2p": 80, "Cl 3p": 7, "O 2p": 6, "S 3p": 4, "the rest": 3}, "shares_of_the_lowest_empty_state_percent": {"C 2p": 86, "O 2p": 5, "Cl 3p": 2, "H 1s": 1, "S 3p": 1, "the rest": 5}}, "structure": {"cell": {"a": 7.31, "b": 9.727, "c": 11.025, "alpha": 71.9, "beta": 86.11, "gamma": 69.44}, "sites": [["C", "2i", 0.0103, 0.4606, 0.3263], ["C", "2i", 0.0133, 0.6574, 0.8455], ["C", "2i", 0.0249, 0.2132, 0.1133], ["C", "2i", 0.0389, 0.3271, 0.2785], ["C", "2i", 0.1134, 0.0631, 0.1909], ["C", "2i", 0.127, 0.1764, 0.355], ["C", "2i", 0.1641, 0.0456, 0.3164], ["C", "2i", 0.2493, 0.9177, 0.4284], ["C", "2i", 0.2611, 0.9775, 0.5243], ["C", "2i", 0.2881, 1.0026, 0.7374], ["C", "2i", 0.3346, 0.9107, 0.6557], ["C", "2i", 0.3601, 0.9412, 0.8629], ["C", "2i", 0.4517, 0.7549, 0.7045], ["C", "2i", 0.4584, 0.3127, 0.6219], ["C", "2i", 0.4794, 0.3085, 0.1692], ["C", "2i", 0.4755, 0.7862, 0.9082], ["H", "2i", 0.0357, 0.5622, 0.5753], ["H", "2i", 0.0855, 0.5434, 0.9108], ["H", "2i", 0.0966, 0.4343, 0.7341], ["H", "2i", 0.1459, 0.4846, 0.3253], ["H", "2i", 0.1366, 0.9652, 0.1574], ["H", "2i", 0.1898, 0.1212, 0.703], ["H", "2i", 0.3233, 1.012, 0.9261], ["H", "2i", 0.3588, 0.3081, 0.5551], ["H", "2i", 0.3893, 0.4292, 0.1319], ["H", "2i", 0.4113, 0.4274, 0.6331], ["H", "2i", 0.4687, 0.2248, 0.7135], ["H", "2i", 0.492, 0.6813, 0.6436], ["O", "2i", 0.1728, 0.717, 0.3448], ["O", "2i", 0.1887, 0.1356, 0.4797], ["S", "2i", 0.3013, 0.7222, 0.4417], ["Cl", "2i", 0.0472, 0.7559, 0.0434], ["Cl", "2i", 0.438, 0.2913, 0.9339]], "relaxed_in": "r²SCAN+rVV10", "starting_structure": "a measured one from the Crystallography Open Database"}, "ground_state": {"method": "r²SCAN+rVV10", "program": "our DFT code", "energy_above_hull_meV_per_atom": 238, "magnetic_order": "none"}, "notes_on_the_results": {"notes": ["The remaining notes are on the crystal's structure and ground state.", "Its volume ends 6% smaller than in the measured structure from which it began. The calculation leaves out thermal and zero-point expansion."]}, "run_times": {"this_property": ["Our DFT code, r²SCAN+rVV10 single point with density of states (66 atoms, 36 k-points, 336-point k-mesh for the density of states): 2.4 min on 16 vCPUs (AMD EPYC)."]}}